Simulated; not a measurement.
{"formula": "Sc2ZrIr2", "space_group": "P-3m1", "property": "Mössbauer parameters", "of": {"nucleus": "193Ir"}, "method": {"name": "r²SCAN", "program": "dft", "known_error": "These runs use's own PAW data, which differ from the ground state's."}, "notes": ["Spin–orbit coupling is left out, which can move the gradients at and beside Ir. In our tests it moved some heavy elements' by next to nothing, and Bi's in Bi₂Se₃ by over half."], "values": {"sites": {"Ir": {"isomer_shift_mm_per_s": 2.28, "quadrupole_splitting_mm_per_s": -1.33, "Vzz_1e21_V_per_m2": -8.63, "asymmetry": 0, "Vzz_axis": "along c (towards a neighbouring Sc)"}}}, "structure": {"cell": {"a": 4.496, "c": 5.686}, "sites": [["Sc", "2d", "1/3", "2/3", 0.3467], ["Zr", "1a", 0, 0, 0], ["Ir", "2d", "1/3", "2/3", 0.8391]], "relaxed_in": "r²SCAN", "starting_structure": "a calculated one from the Alexandria database"}, "ground_state": {"method": "r²SCAN", "program": "dft", "energy_above_hull_meV_per_atom": 37, "magnetic_order": "none"}, "notes_on_the_results": {"notes": ["The parameters are for atoms at rest. Velocities are for the γ ray of 73 keV. The splitting has the sign of eQVzz, for the ground level's tabulated quadrupole moment Q of +751 mb (Stone, IAEA, INDC(NDS)-0833, 2021).", "By Löwdin's projections in the DFT code, Ir's d orbitals hold 8.11 electrons, and dxy + dx²−y² − (dxz + dyz)/2 − dz² is −0.04, with z along the axis of Vzz. These counts move charge from anions to cations, so they compare only between sites with like neighbours, and to about 0.03 electron. A positive imbalance makes Vzz more positive, but uneven p orbitals, which aren't counted, often outweigh it.", "The isomer shift is against Ir metal, from the density at the nucleus by a straight line that is fitted to the measured shifts of 7 sites. So few sites make the known error itself unsure, and five of them are complex ions, which we calculated in salts of our own choice."]}, "run_times": {"this_property": ["r²SCAN single point with electric field gradients (5 atoms, 3,888 k-points): 73 s on 4 vCPUs (Intel Xeon).", "r²SCAN single point with electric field gradients on a coarser k-mesh as a check (5 atoms, 2,112 k-points): 45 s on 4 vCPUs (Intel Xeon).", "r²SCAN single point (5 atoms, 972 k-points): 12 s on 4 vCPUs (AMD EPYC).", "Together these used 8.7 vCPU-minutes."]}}